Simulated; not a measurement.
{"film": "amorphous In–Zn oxide (In:Zn = 2:1)", "defect": "one H in an oxygen vacancy", "method": "Plane-wave PAW DFT in VASP 6.6.1, with the potentials In_d, Ga_d_GW, Zn, O and H, at 450 eV, in a periodic amorphous cell of about 72 metal atoms, made self-consistent at the one k-point (¼, ¼, ¼). Each run begins with a rough one in PBEsol, which in a charged cell gives a BRMIX warning, as it starts from neutral atoms. Every run is a single point at a structure that r²SCAN relaxed in our DFT code, in a cell that a learned potential had quenched. A defect's structure is a minimum from a search about one site. It needn't be the lowest there, nor its charge the stable one. The cell has one defect for about 100 O, and a uniform background cancels any charge. Its O are matched to the perfect film's by the least movement, which also names any vacant site, and a distance from the defect is from the nearest of that site and its H. r²SCAN and LAK are meta-GGAs, and HSE06 is a screened hybrid. A shift is a core electron's binding energy, as XPS sees it, less its element's mean in the perfect cell. An initial-state shift has no hole, and is that of the depth of r²SCAN's 1s level, for the metals too. A shift with the hole comes from the cost in total energy of taking an electron from one atom's O 1s, In 3d, Ga 2p or Zn 2p shell and out of the cell, while the valence electrons relax, without spin, and the atoms and the other core electrons are held. That cost less the 1s level's depth is set against its mean over eight O, or two atoms of that metal, drawn at random from the perfect cell, and the difference is added to the initial-state shift. A defect's cell is aligned with the perfect one on the levels of the half of the atoms that lie furthest from the defect. The atoms described are any hydroxyl's O, the nearest metal to any H on metal and, where electrons are trapped, the nearby metal or pair of metals whose spheres gain most s electrons in r²SCAN. Beside an H, those must also match the metals that hold the electrons in our DFT code. If that leaves no O or no metal, the most changed one is added, which is that within 4 Å whose 1s level the defect moves most, up or down. In, Ga and Zn count as bonded to O within 2.65, 2.35 and 2.5 Å, and to H within 2.45, 2.2 and 2.25, and H to O within 1.3.", "film's_making": "The film is modelled by 8 cubic, periodic and stoichiometric cells of 168 atoms, with no surface and no hydrogen of their own. A learned potential cooled each from a melt, at 30 K/ps from 1,900 to 700 K, at no pressure. Most compositions were cooled more slowly, but those like this one then tend to crystallise. r²SCAN relaxed the cells to zero pressure, though a cube keeps a shear stress of about 1 GPa, and aged them: it put a vacancy (neutral, and +2) or a proton at each O, or a hydride beside each metal atom, relaxed, undid that and relaxed again, and kept any form that was over 0.04 eV lower with no O–O or metal–metal bond. A wider search can still find lower ones. A sputtered or ALD film isn't made so, and its structure may differ.", "known_errors": "An initial-state shift can have the wrong sign beside a defect: in our first 450 or so defects, r²SCAN's hole added 0.4 to 1.0 eV at a hydroxyl, and took 0.3 to 1.0 eV from a metal with trapped electrons, 0.2 ± 0.1 from a hydride's metal and 0.1 ± 0.2 from an O beside a vacancy. Beside a charged defect that was alone, with no free carriers, the shifts would be roughly 0.2 eV higher for each positive charge and lower for each negative one, which can be 100% of them, and that isn't added. The few drawn atoms leave the zero of the shifts with a hole unsure by about 0.04 eV, or 8% of a shift of 0.5 eV. In five defects' cells, a cutoff of 600 eV or four k-points moved r²SCAN's shifts by at most 0.01 eV, or 2% of their mean size. Between gases, such shifts were within about 5% of those of PySCF with all electrons, though each metal had only two or three gases. No larger cell was tried, and no second code has repeated a film.", "lab_check": "Against hydroxyls' measured O 1s shifts in eight crystalline hydroxides and oxyhydroxides, r²SCAN's were 14% (0.16 eV) off on average, mostly too small, which passes our bar of 25%. LAK's and HSE06's were 12% off. In amorphous InGaZnO₄, ZnGa₂O₄ and ZnAl₂O₄, seven separations of O 1s from a metal's line, less the same in that metal's own oxide, were 92% (0.23 eV) off in r²SCAN, which misses that bar, though the sources themselves scatter by 0.1 to 0.3 eV. The shifts of metal–metal bonds in GaSe and InSe had the right sign and were 33% too small, but are too few for a test. No shift at a vacancy or a hydride was checked.", "series": "XPS shifts: single H atoms in oxygen vacancies in amorphous In–Zn oxide (In:Zn = 2:1)", "cell": {"name": "cell 4, site 160", "atoms_with_no_defect": "In48 Zn24 O96", "side_Å": 13.02, "film's_density_g/cm³": 6.48}, "charge": "+1", "hydrogen_is": "H on metal", "metals_about_the_vacant_site_in_the_perfect_film": "In4Zn", "atoms_within_4_Å_of_the_defect_or_described_below,_by_their_numbers_in_this_cell,_xyz_in_Å": "the vacant site: 0.28 0.19 0.31; H 167: 0.00 0.00 0.00; Zn 51: -0.33 -0.01 -1.71; In 47: -1.88 0.42 0.95; In 35: 0.39 -2.09 0.62; O 143: -0.59 1.96 1.62; In 38: 0.42 2.67 -0.06; O 102: 0.70 -1.96 -1.43; O 77: -1.44 -1.51 1.49; O 110: 0.71 1.69 -1.89; In 19: 2.70 0.34 1.59; O 94: -2.47 0.61 -1.13; O 108: 2.19 2.34 1.15; O 93: 2.24 -1.75 1.56; O 145: 3.20 0.04 -0.51; O 137: 1.50 0.43 3.35; Zn 61: 2.69 -1.63 -1.69; O 164: -0.75 -0.63 -3.44; In 10: 0.93 2.55 3.09; In 2: 2.86 1.29 -2.19; O 119: -1.64 3.52 -0.37", "atoms": [{"line": "O 1s of atom 119", "is": "the most changed O within 4 Å", "neighbours_(and_how_many_O_each_metal_has)": "Zn at 2.05 Å (4 O), In at 2.10 Å (5 O), In at 2.22 Å (7 O), In at 2.24 Å (5 O)", "from_the_defect_Å": 3.9, "in_the_perfect_film": "Zn at 2.01 Å (4 O), In at 2.12 Å (5 O), In at 2.25 Å (6 O), In at 2.26 Å (7 O)", "moved_from_there_Å": 0.09, "initial-state_shift_in_r²SCAN_eV": 0.48, "of_which_the_change_from_the_perfect_film_eV": 0.3, "shift_with_the_hole_eV": {"r²SCAN": 0.46, "LAK": 0.48, "HSE06": 0.47}}, {"line": "Zn 2p of atom 51", "is": "the nearest metal to an H on metal", "neighbours": "O at 1.89, 2.00, 2.23 and 2.30 Å; H at 1.74 Å; nearest metal In at 3.11 Å", "from_the_defect_Å": 1.74, "in_the_perfect_film": "O at 1.92, 2.01, 2.08, 2.21 and 2.27 Å; nearest metal In at 3.12 Å", "moved_from_there_Å": 0.05, "initial-state_shift_in_r²SCAN_eV": 0.6, "of_which_the_change_from_the_perfect_film_eV": 0.63, "shift_with_the_hole_eV": {"r²SCAN": 0.31, "LAK": 0.29, "HSE06": 0.33}}], "other_atoms_within_4_Å": {"columns": "the atom (and its neighbours), its distance from the defect in Å, its initial-state shift in r²SCAN, and the change in that from the perfect film, in eV", "rows": ["In 47 (4 O and 1 H, was 5 O) 2.15 0.45 0.03", "In 35 (4 O and 1 H, was 5 O) 2.21 0.38 0.28", "O 143 (In4) 2.37 0.11 -0.03", "In 38 (5 O, was 6 O) 2.51 0.29 0.15", "O 102 (In2Zn2) 2.53 0.26 0.15", "O 77 (In3) 2.56 0.41 0.24", "O 110 (In3Zn) 2.63 0.47 0.29", "In 19 (5 O, was 6 O) 2.74 0.16 0.23", "O 94 (In2Zn2) 2.78 0.31 0.17", "O 108 (In4) 2.99 0.37 0.03", "O 93 (In4) 3.02 0.51 0.08", "O 145 (In3Zn) 3.04 0.33 0.04", "O 137 (In3Zn) 3.29 -0.02 -0.15", "Zn 61 (4 O) 3.57 0.03 0.02", "O 164 (InZn3) 3.58 -0.01 0.09", "In 10 (6 O, was 5 O) 3.70 0.04 -0.05", "In 2 (5 O) 3.75 0.05 0.01"]}, "initial-state_shifts_in_r²SCAN_of_the_cell's_95_O": {"mean_change_from_the_perfect_film_of_the_11_within_4_Å_eV": 0.11, "greatest_eV": {"here": 0.56, "at_the_same_sites_in_the_perfect_film": 0.6}, "number_over_+0.8_eV": {"here": 0, "at_the_same_sites_in_the_perfect_film": 0}}, "rough_addition_to_the_shifts_beside_the_defect_if_it_were_alone,_with_no_background_or_free_carriers,_as_a_point_charge_in_the_film's_calculated_static_permittivity_eV": 0.18, "mean_seconds_for_one_hole_on_16_vCPUs,_with_the_last_two_starting_from_r²SCAN's_orbitals": {"the start in PBEsol": 248, "r²SCAN": 491, "LAK": 566, "HSE06": 2424}, "run_times": ["r²SCAN ground state, with core levels and field gradients, in VASP, 2 runs (168 atoms): 441 to 707 s each on 16 vCPUs (AMD EPYC).", "single points with a core hole in r²SCAN, then LAK, then HSE06, in VASP, 2 runs (168 atoms): 3,241 to 4,219 s each on 16 vCPUs (AMD EPYC, Intel Xeon).", "LAK ground state, with core levels and field gradients, in VASP (168 atoms): 1,008 s on 16 vCPUs (AMD EPYC).", "HSE06 ground state, with core levels and field gradients, in VASP (168 atoms): 2,507 s on 16 vCPUs (AMD EPYC)."]}